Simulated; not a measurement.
{"formula": "Ag5ZnGa", "space_group": "P4/mmm", "property": "plasma frequency and Fermi velocity", "method": {"name": "r²SCAN", "program": "The DFT code and BoltzTraP2 26.3.1", "known_error": "In our tests on 28 metals, its plasma frequencies missed the measured ones by 13% in the median and were mostly too high, most of all in the magnets Fe and FeSn, at 1.7 and 2.6 times the measured."}, "notes": ["BoltzTraP2 interpolated the bands from 390 irreducible k-points. The sums over the Fermi surface are at 300 K, without spin–orbit coupling. The plasma frequency is Drude's, unscreened. All electrons are taken to have one mean free path λ, which isn't calculated. Correlations that make electrons heavier are left out."], "structure": {"cell": {"a": 4.206, "c": 6.96}, "sites": [["Ag", "1a", 0, 0, 0], ["Ag", "4i", 0, 0.5, 0.277], ["Zn", "1b", 0, 0, 0.5], ["Ga", "1c", 0.5, 0.5, 0]], "relaxed_in": "r²SCAN", "starting_structure": "a calculated one from the Alexandria database"}, "values": {"plasma_frequency_eV": 7.79, "rms_fermi_velocity_1e5_m_per_s": 11.0, "resistivity_times_mean_free_path_1e-16_ohm_m2": 9.44, "lowest_plasma_frequency_eV": 7.39, "highest_plasma_frequency_eV": 7.98, "resistivity_times_mean_free_path_along_best_axis_1e-16_ohm_m2": 8.86, "resistivity_times_mean_free_path_along_worst_axis_1e-16_ohm_m2": 10.9}, "ground_state": {"method": "r²SCAN", "program": "dft", "energy_above_hull_meV_per_atom": 111, "magnetic_order": "none"}, "notes_on_the_results": {"notes": ["The plasma frequency is 7.98 eV in the ab plane and 7.39 along c, with a root mean square of 7.79. On their own k-mesh, these sums have 0.34 states per eV and atom at the Fermi level.", "The resistivity times λ is 8.86 × 10⁻¹⁶ Ω m² in the ab plane and 10.9 along c, with a harmonic mean of 9.44."]}, "run_times": {"this_property": ["r²SCAN single point with band energies, 2 runs (7 atoms, 384 k-points): 23 s (bands at 72 k-points) and 27 s (bands at 168 k-points) on 4 vCPUs (Intel Xeon).", "r²SCAN single point with band energies, 3 runs (7 atoms, 384 k-points): from 9 s (bands at 390 k-points) to 19 s (bands at 320 k-points) on 16 vCPUs (Intel Xeon), summing to 41 s.", "BoltzTraP2, band interpolation and Boltzmann transport, 3 runs (7 atoms): from 12 s (5 bands, 72 irreducible k-points) to 14 s (6 bands, 168 irreducible k-points) on 4 vCPUs (Intel Xeon), summing to 38 s.", "Together these used 17 vCPU-minutes."]}}